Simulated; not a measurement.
{"material": "LaScO₃/CaZr₀.₅Hf₀.₅O₃ on LaScO₃(001)", "family": "junctions of perovskite oxides", "design": {"substrate": "LaScO3", "face": "001", "first": "LaScO3", "second": "CaZr0.5Hf0.5O3"}, "junction": "LaScO₃/CaZr₀.₅Hf₀.₅O₃ on LaScO₃(001)", "structure": "perovskite", "substrate": "LaScO₃", "face": "(001)", "method": {"program": "dft", "version": "0.2.0 for most permittivities and relaxations of superlattices", "settings": "PAW at 520 eV. Each layer is relaxed in r²SCAN as a strained bulk crystal. Its band edges are those of a dielectric-dependent hybrid, which is PBE0 with its share of exact exchange set once to the inverse of the layer's electronic permittivity in r²SCAN. r²SCAN adds the shifts from a finer k-mesh and from spin–orbit coupling. The potentials at the atoms of an r²SCAN superlattice line up the two layers, whose middles are held while the interfaces relax, and the barriers are the mean of its two interfaces'."}, "check_against_measurements": {"summary": "The barrier for holes was compared with five measured junctions (Schafranek et al., 2011; Treske et al., 2015; Baniecki et al., 2017; Kim et al., 2019; Hoffmann et al., 2026), which are too few for a verdict. Two of the five are photoemission values that their authors think 0.3 and 0.4 eV too small, and two more junctions were left out since laboratories disagree. Its mean error was 0.58 eV in a value, more than the measured values' mean size of 0.34 eV, and 0.43 eV in a change between two junctions, which beats predicting no change (0.73 eV) only through one of the five. Two barriers calculated as 1.1 eV were measured as 0.16 and 0.30 eV, and one calculated as −0.54 eV as 0.15 eV. HSE06, which hadn't been chosen beforehand, did better on the same five, with 0.37 eV in a value and 0.16 eV in a change. The barrier for electrons did worse than predicting no change, with a mean error of 1.2 eV on six junctions, whose values were derived from valence offsets and gaps, or from tunnelling fits that their authors call underestimates (Kim et al., 2017 and 2019; Cho et al., 2021). Alloys and the gaps are unchecked.", "properties": {"barrier for holes": {"bar": "missed, with too few cases, an error in a change of 0.43 eV, against a bar of 0.35 and 0.73 for predicting no change, and an error in a value of 0.58 eV, against a bar of 0.17", "least_change_taken_as_resolved": "0.75 eV"}}, "failed": {"barrier for electrons": "an error in a change of 0.83 eV, against a bar of 0.13 and 0.27 for predicting no change"}}, "warnings": "An alloy is one small ordered cell, the interfaces are undoped, and the atoms don't vibrate. Whether a layer could be grown, or would relax its strain, separate or take another structure, is untested. Each bulk layer keeps a centre of inversion, so a ferroelectric is calculated unpolarised. The superlattice's free planes can polarise. In five junctions with a titanate, barring their moves in the plane changed the r²SCAN line-up by up to 0.05 eV. Relaxed in the DFT code's r²SCAN, eleven alloys' lattice constants lay from 0.1% below to 0.8% above the interpolated ones, so an alloy's strains can be out by that much. Two B cations in equal amounts are in rock-salt order, whose gap may be far from a random alloy's. The layers share an AO plane at one interface and a BO₂ plane at the other, and the barriers are the mean of the two. Those planes leave no charge even where the cations' valences differ, so any electron gas is left out.", "definitions": "The barrier for electrons is the second layer's conduction edge less the first's, and that for holes is the first's valence edge less the second's. Of the four methods, the last is the result, and the only one that the check against measurements speaks of. The substrate only sets the lattice in the plane. Strain is positive under tension, against a lattice that in an alloy is interpolated linearly between calculated ones.", "barriers_from_the_first_layer_into_the_second_eV": {"r²SCAN": {"electrons": -0.164, "holes": 0.337}, "HSE06": {"electrons": -0.449, "holes": 0.365}, "dielectric-dependent hybrid": {"electrons": -0.327, "holes": 0.503}, "that hybrid with spin–orbit coupling": {"electrons": -0.349, "holes": 0.498}}, "calculated_alignment": "staggered (type II)", "layers": [{"material": "LaScO₃", "is_an_ordered_model_of_an_alloy": false, "strains_along_the_cell_vectors_in_the_plane_percent": [0.0, 0.0], "principal_strains_in_the_plane_percent": [0.0, 0.0], "strain_along_the_growth_percent": -0.12, "mean_bonds_A": {"Sc–O": 2.104}, "mean_B_O_B_angles_degrees": {"in the plane": 149.3, "across the plane": 147.5}, "electronic_permittivity_r2scan": 4.64, "share_of_exact_exchange": 0.216, "orbitals_of_the_edges_r2scan": {"valence": {"O 2p": 0.96, "La 5p": 0.011, "La 5d": 0.019, "La 4f": 0.006}, "conduction": {"O 2p": 0.022, "Sc 3d": 0.63, "La 5d": 0.099, "La 4f": 0.249}}, "gap_eV": {"r²SCAN": 4.437, "HSE06": 5.776, "dielectric-dependent hybrid": 6.172, "that hybrid with spin–orbit coupling": 6.168}, "structure_before_relaxing_A": {"symbols": ["O", "O", "O", "O", "O", "O", "O", "O", "O", "O", "O", "O", "Sc", "Sc", "Sc", "Sc", "La", "La", "La", "La"], "cell": [[5.733, 0.0, 0.0], [0.0, 5.733, 0.0], [0.0, 0.0, 8.107]], "positions": [[1.289925, 1.576575, -0.202692], [4.156425, 1.289925, 0.202692], [1.576575, 4.443075, -0.202692], [4.443075, 4.156425, 0.202692], [0.286626, 0.0, 2.02675], [2.579874, 2.8665, 2.02675], [1.289925, 1.576575, 4.256192], [4.156425, 1.289925, 3.850808], [1.576575, 4.443075, 4.256192], [4.443075, 4.156425, 3.850808], [-0.286626, 0.0, 6.08025], [3.153126, 2.8665, 6.08025], [0.0, 0.0, 0.0], [2.8665, 2.8665, 0.0], [0.0, 0.0, 4.0535], [2.8665, 2.8665, 4.0535], [2.8665, 0.0, 2.02675], [0.0, 2.8665, 2.02675], [2.8665, 0.0, 6.08025], [0.0, 2.8665, 6.08025]]}, "structure_after_relaxing_A": {"symbols": ["O", "O", "O", "O", "O", "O", "O", "O", "O", "O", "O", "O", "Sc", "Sc", "Sc", "Sc", "La", "La", "La", "La"], "cell": [[5.733, 0.0, 0.0], [0.0, 5.733, 0.0], [0.0, 0.0, 8.097501]], "positions": [[1.182107, 1.69116, 7.6738], [4.048607, 1.17534, 0.423701], [1.684393, 4.55766, 7.6738], [4.550893, 4.04184, 0.423701], [0.56364, 0.175148, 2.024375], [2.30286, 3.041648, 2.024375], [1.182107, 1.69116, 4.472452], [4.048607, 1.17534, 3.625049], [1.684393, 4.55766, 4.472452], [4.550893, 4.04184, 3.625049], [5.16936, -0.175148, 6.073126], [3.43014, 2.691352, 6.073126], [0.0, 0.0, -0.0], [2.8665, 2.8665, -0.0], [0.0, 0.0, 4.048751], [2.8665, 2.8665, 4.048751], [2.921745, -0.229547, 2.024375], [-0.055245, 2.636953, 2.024375], [2.811255, 0.229547, 6.073126], [0.055245, 3.096047, 6.073126]]}}, {"material": "CaZr₀.₅Hf₀.₅O₃", "is_an_ordered_model_of_an_alloy": true, "strains_along_the_cell_vectors_in_the_plane_percent": [1.36, 1.36], "principal_strains_in_the_plane_percent": [1.36, 1.36], "strain_along_the_growth_percent": -0.8, "mean_bonds_A": {"Zr–O": 2.109, "Hf–O": 2.093}, "mean_B_O_B_angles_degrees": {"in the plane": 148.0, "across the plane": 144.0}, "electronic_permittivity_r2scan": 4.17, "share_of_exact_exchange": 0.24, "orbitals_of_the_edges_r2scan": {"valence": {"O 2p": 0.988}, "conduction": {"O 2p": 0.031, "Zr 4d": 0.584, "Hf 5d": 0.384}}, "gap_eV": {"r²SCAN": 4.61, "HSE06": 5.691, "dielectric-dependent hybrid": 6.347, "that hybrid with spin–orbit coupling": 6.317}, "structure_before_relaxing_A": {"symbols": ["O", "O", "O", "O", "O", "O", "O", "O", "O", "O", "O", "O", "Zr", "Hf", "Hf", "Zr", "Ca", "Ca", "Ca", "Ca"], "cell": [[5.733, 0.0, 0.0], [0.0, 5.733, 0.0], [0.0, 0.0, 7.934365]], "positions": [[1.289925, 1.576575, -0.198354], [4.156425, 1.289925, 0.198354], [1.576575, 4.443075, -0.198354], [4.443075, 4.156425, 0.198354], [0.286657, 0.0, 1.983591], [2.579843, 2.8665, 1.983591], [1.289925, 1.576575, 4.165536], [4.156425, 1.289925, 3.768829], [1.576575, 4.443075, 4.165536], [4.443075, 4.156425, 3.768829], [-0.286657, 0.0, 5.950774], [3.153157, 2.8665, 5.950774], [0.0, 0.0, 0.0], [2.8665, 2.8665, 0.0], [0.0, 0.0, 3.967182], [2.8665, 2.8665, 3.967182], [2.8665, 0.0, 1.983591], [0.0, 2.8665, 1.983591], [2.8665, 0.0, 5.950774], [0.0, 2.8665, 5.950774]]}, "structure_after_relaxing_A": {"symbols": ["O", "O", "O", "O", "O", "O", "O", "O", "O", "O", "O", "O", "Zr", "Hf", "Hf", "Zr", "Ca", "Ca", "Ca", "Ca"], "cell": [[5.733, 0.0, 0.0], [0.0, 5.733, 0.0], [-0.004221, 0.0, 7.935034]], "positions": [[1.164853, 1.709284, 7.499919], [4.02082, 1.166595, 0.436678], [1.707959, 4.566405, 7.498356], [4.563926, 4.023716, 0.435115], [0.603918, 0.224304, 1.991607], [2.260472, 3.090804, 1.97591], [1.152209, 1.699905, 4.404195], [4.033464, 1.157216, 3.532402], [1.695315, 4.575784, 4.402632], [4.57657, 4.033095, 3.530839], [5.124861, -0.224304, 5.943427], [3.468307, 2.642196, 5.959123], [-0.0, -0.0, 0.0], [2.8665, 2.8665, -0.0], [-0.002111, -0.0, 3.967517], [2.864389, 2.8665, 3.967517], [2.924672, -0.25624, 1.982378], [-0.060282, 2.61026, 1.985139], [2.804107, 0.25624, 5.952656], [0.056061, 3.12274, 5.949895]]}}], "superlattice": {"thicknesses_A": {"CaZr₀.₅Hf₀.₅O₃": 21.8, "LaScO₃": 26.3}, "atoms_held": [1, 3, 6, 8, 11, 14, 17, 20, 23, 26, 29, 31, 34, 36, 39, 42, 45, 48, 51, 53, 56, 59, 63, 66, 70, 73, 76, 79, 82, 85, 89, 92, 95, 98, 102, 105, 108, 111, 115, 118], "structure_before_relaxing_A": {"symbols": ["O", "O", "O", "O", "O", "O", "O", "O", "O", "O", "O", "O", "O", "O", "O", "O", "O", "O", "O", "O", "O", "O", "O", "O", "O", "O", "O", "O", "O", "O", "O", "O", "O", "Zr", "Zr", "Zr", "Hf", "Hf", "Hf", "Hf", "Hf", "Zr", "Zr", "Zr", "Ca", "Ca", "Ca", "Ca", "Ca", "Ca", "Ca", "Ca", "Ca", "Ca", "Ca", "O", "O", "O", "O", "O", "O", "O", "O", "O", "O", "O", "O", "O", "O", "O", "O", "O", "O", "O", "O", "O", "O", "O", "O", "O", "O", "O", "O", "O", "O", "O", "O", "O", "O", "O", "O", "O", "O", "O", "Sc", "Sc", "Sc", "Sc", "Sc", "Sc", "Sc", "Sc", "Sc", "Sc", "Sc", "Sc", "Sc", "La", "La", "La", "La", "La", "La", "La", "La", "La", "La", "La", "La", "La"], "cell": [[5.733, 0.0, 0.0], [0.0, 5.733, 0.0], [-0.011608, 0.0, 48.138222]], "positions": [[1.157466, 1.709284, 47.703107], [1.164853, 1.709284, 7.499919], [1.160632, 1.709284, 15.434953], [4.016599, 1.166595, 8.371712], [4.012378, 1.166595, 16.306746], [1.700572, 4.566405, 47.701544], [1.707959, 4.566405, 7.498356], [1.703738, 4.566405, 15.43339], [4.559705, 4.023716, 8.370149], [4.555484, 4.023716, 16.305183], [0.603918, 0.224304, 1.991607], [0.599697, 0.224304, 9.926641], [0.595476, 0.224304, 17.861675], [2.260472, 3.090804, 1.97591], [2.256251, 3.090804, 9.910944], [2.25203, 3.090804, 17.845978], [1.152209, 1.699905, 4.404195], [1.147988, 1.699905, 12.339229], [1.143767, 1.699905, 20.274263], [4.033464, 1.157216, 3.532402], [4.029243, 1.157216, 11.467436], [4.025022, 1.157216, 19.40247], [1.695315, 4.575784, 4.402632], [1.691094, 4.575784, 12.337666], [1.686873, 4.575784, 20.2727], [4.57657, 4.033095, 3.530839], [4.572349, 4.033095, 11.465873], [4.568128, 4.033095, 19.400907], [5.124861, 5.508696, 5.943427], [5.12064, 5.508696, 13.878461], [3.468307, 2.642196, 5.959123], [3.464086, 2.642196, 13.894157], [3.459865, 2.642196, 21.829191], [0.0, -0.0, 0.0], [5.728779, -0.0, 7.935034], [5.724558, -0.0, 15.870068], [2.862279, 2.8665, 7.935034], [2.858058, 2.8665, 15.870068], [5.730889, -0.0, 3.967517], [5.726668, -0.0, 11.902551], [5.722447, -0.0, 19.837585], [2.864389, 2.8665, 3.967517], [2.860168, 2.8665, 11.902551], [2.855947, 2.8665, 19.837585], [2.924672, 5.47676, 1.982378], [2.920451, 5.47676, 9.917412], [2.91623, 5.47676, 17.852446], [5.672718, 2.61026, 1.985139], [5.668497, 2.61026, 9.920173], [5.664276, 2.61026, 17.855207], [2.804107, 0.25624, 5.952656], [2.799886, 0.25624, 13.88769], [0.056061, 3.12274, 5.949895], [0.05184, 3.12274, 13.884929], [0.047619, 3.12274, 21.819963], [1.170499, 1.69116, 23.422018], [1.170499, 1.69116, 31.519519], [1.170499, 1.69116, 39.61702], [4.036999, 1.17534, 24.26942], [4.036999, 1.17534, 32.366921], [4.036999, 1.17534, 40.464422], [4.048607, 1.17534, 0.423701], [1.672785, 4.55766, 23.422018], [1.672785, 4.55766, 31.519519], [1.672785, 4.55766, 39.61702], [4.539285, 4.04184, 24.26942], [4.539285, 4.04184, 32.366921], [4.539285, 4.04184, 40.464422], [4.550893, 4.04184, 0.423701], [0.552032, 0.175148, 25.870094], [0.552032, 0.175148, 33.967595], [0.552032, 0.175148, 42.065096], [2.291252, 3.041648, 25.870094], [2.291252, 3.041648, 33.967595], [2.291252, 3.041648, 42.065096], [1.170499, 1.69116, 28.318171], [1.170499, 1.69116, 36.415672], [1.170499, 1.69116, 44.513173], [4.036999, 1.17534, 27.470768], [4.036999, 1.17534, 35.568269], [4.036999, 1.17534, 43.66577], [1.672785, 4.55766, 28.318171], [1.672785, 4.55766, 36.415672], [1.672785, 4.55766, 44.513173], [4.539285, 4.04184, 27.470768], [4.539285, 4.04184, 35.568269], [4.539285, 4.04184, 43.66577], [5.157752, 5.557852, 21.821344], [5.157752, 5.557852, 29.918845], [5.157752, 5.557852, 38.016346], [5.157752, 5.557852, 46.113847], [3.418532, 2.691352, 29.918845], [3.418532, 2.691352, 38.016346], [3.418532, 2.691352, 46.113847], [5.721392, -0.0, 23.845719], [5.721392, -0.0, 31.94322], [5.721392, -0.0, 40.040721], [2.854892, 2.8665, 23.845719], [2.854892, 2.8665, 31.94322], [2.854892, 2.8665, 40.040721], [2.8665, 2.8665, -0.0], [5.721392, -0.0, 27.89447], [5.721392, -0.0, 35.991971], [5.721392, -0.0, 44.089472], [2.854892, 2.8665, 27.89447], [2.854892, 2.8665, 35.991971], [2.854892, 2.8665, 44.089472], [2.910137, 5.503453, 25.870094], [2.910137, 5.503453, 33.967595], [2.910137, 5.503453, 42.065096], [5.666147, 2.636953, 25.870094], [5.666147, 2.636953, 33.967595], [5.666147, 2.636953, 42.065096], [2.799647, 0.229547, 21.821344], [2.799647, 0.229547, 29.918845], [2.799647, 0.229547, 38.016346], [2.799647, 0.229547, 46.113847], [0.043637, 3.096047, 29.918845], [0.043637, 3.096047, 38.016346], [0.043637, 3.096047, 46.113847]]}, "structure_after_relaxing_A": {"symbols": ["O", "O", "O", "O", "O", "O", "O", "O", "O", "O", "O", "O", "O", "O", "O", "O", "O", "O", "O", "O", "O", "O", "O", "O", "O", "O", "O", "O", "O", "O", "O", "O", "O", "Zr", "Zr", "Zr", "Hf", "Hf", "Hf", "Hf", "Hf", "Zr", "Zr", "Zr", "Ca", "Ca", "Ca", "Ca", "Ca", "Ca", "Ca", "Ca", "Ca", "Ca", "Ca", "O", "O", "O", "O", "O", "O", "O", "O", "O", "O", "O", "O", "O", "O", "O", "O", "O", "O", "O", "O", "O", "O", "O", "O", "O", "O", "O", "O", "O", "O", "O", "O", "O", "O", "O", "O", "O", "O", "O", "Sc", "Sc", "Sc", "Sc", "Sc", "Sc", "Sc", "Sc", "Sc", "Sc", "Sc", "Sc", "Sc", "La", "La", "La", "La", "La", "La", "La", "La", "La", "La", "La", "La", "La"], "cell": [[5.733, 0.0, 0.0], [0.0, 5.733, 0.0], [-0.011608, 0.0, 48.138222]], "positions": [[1.180813, 1.631208, 47.653135], [1.164853, 1.709284, 7.499919], [1.160643, 1.712786, 15.43146], [4.016599, 1.166595, 8.371712], [4.017032, 1.172907, 16.314108], [1.649513, 4.516633, 47.655332], [1.707959, 4.566405, 7.498356], [1.706894, 4.57185, 15.440129], [4.559705, 4.023716, 8.370149], [4.555526, 4.027891, 16.299491], [0.615181, 0.237361, 2.002696], [0.599697, 0.224304, 9.926641], [0.59903, 0.240352, 17.860899], [2.255134, 3.112439, 1.99416], [2.256251, 3.090804, 9.910944], [2.244065, 3.085687, 17.841937], [1.146239, 1.706634, 4.407784], [1.147988, 1.699905, 12.339229], [1.160491, 1.686482, 20.313312], [4.035469, 1.161598, 3.523284], [4.029243, 1.157216, 11.467436], [4.015045, 1.144119, 19.431811], [1.690998, 4.584416, 4.410976], [1.691094, 4.575784, 12.337666], [1.696467, 4.583582, 20.248041], [4.577407, 4.044723, 3.525039], [4.572349, 4.033095, 11.465873], [4.548264, 4.053979, 19.359896], [5.11895, 5.512266, 5.946977], [5.12064, 5.508696, 13.878461], [3.467861, 2.643399, 5.961254], [3.464086, 2.642196, 13.894157], [3.452493, 2.704795, 21.817571], [-0.017985, -0.027608, 0.056648], [5.728779, 0.0, 7.935034], [5.726294, 0.003241, 15.86841], [2.862279, 2.8665, 7.935034], [2.85848, 2.866444, 15.868802], [5.727439, 0.005901, 3.981901], [5.726668, 0.0, 11.902551], [5.718287, -0.006777, 19.835038], [2.857807, 2.869594, 3.952225], [2.860168, 2.8665, 11.902551], [2.866472, 2.869487, 19.837674], [2.919607, 5.46145, 1.990977], [2.920451, 5.47676, 9.917412], [2.917338, 5.470312, 17.845249], [5.690264, 2.625806, 2.004478], [5.668497, 2.61026, 9.920173], [5.668607, 2.617878, 17.840205], [2.800323, 0.262661, 5.954627], [2.799886, 0.25624, 13.88769], [0.052976, 3.123563, 5.953065], [0.05184, 3.12274, 13.884929], [0.05177, 3.10566, 21.973566], [1.178061, 1.680344, 23.434878], [1.170499, 1.69116, 31.519519], [1.168727, 1.69137, 39.620382], [4.014463, 1.146444, 24.235756], [4.036999, 1.17534, 32.366921], [4.036308, 1.171247, 40.462961], [3.999033, 1.081306, 0.367507], [1.692649, 4.568295, 23.478305], [1.672785, 4.55766, 31.519519], [1.674808, 4.557449, 39.618829], [4.53394, 4.042036, 24.291468], [4.539285, 4.04184, 32.366921], [4.541866, 4.03813, 40.463803], [4.626105, 3.963027, 0.375766], [0.54198, 0.173261, 25.874824], [0.552032, 0.175148, 33.967595], [0.550079, 0.167936, 42.060177], [2.299005, 3.02837, 25.877512], [2.291252, 3.041648, 33.967595], [2.296041, 3.036637, 42.061841], [1.175751, 1.685564, 28.32446], [1.170499, 1.69116, 36.415672], [1.176821, 1.674876, 44.495247], [4.038908, 1.170254, 27.476475], [4.036999, 1.17534, 35.568269], [4.042058, 1.167736, 43.6666], [1.678544, 4.555526, 28.315154], [1.672785, 4.55766, 36.415672], [1.669588, 4.547111, 44.494722], [4.546976, 4.033648, 27.478835], [4.539285, 4.04184, 35.568269], [4.543179, 4.03404, 43.670616], [5.174516, 5.496699, 21.811797], [5.159271, 5.555488, 29.921458], [5.157752, 5.557852, 38.016346], [5.172033, 5.564748, 46.120099], [3.420617, 2.688864, 29.922805], [3.418532, 2.691352, 38.016346], [3.415273, 2.684526, 46.11364], [5.731482, -0.008025, 23.85403], [5.721392, 0.0, 31.94322], [5.720487, -0.002377, 40.036176], [2.847848, 2.868388, 23.854044], [2.854892, 2.8665, 31.94322], [2.856606, 2.864279, 40.039206], [2.87673, 2.845776, 0.042946], [5.722175, -0.001615, 27.897101], [5.721392, 0.0, 35.991971], [5.726299, -0.011627, 44.072629], [2.860591, 2.8606, 27.89875], [2.854892, 2.8665, 35.991971], [2.857498, 2.861706, 44.090383], [2.909291, 5.493245, 25.880895], [2.910137, 5.503453, 33.967595], [2.909312, 5.498862, 42.06238], [5.673514, 2.636709, 25.860474], [5.666147, 2.636953, 33.967595], [5.671702, 2.632351, 42.060377], [2.808941, 0.23848, 21.95449], [2.800702, 0.227933, 29.918739], [2.799647, 0.229547, 38.016346], [2.793357, 0.231061, 46.101592], [0.0445, 3.094697, 29.915297], [0.043637, 3.096047, 38.016346], [0.037633, 3.067671, 46.09637]]}}, "run_times": ["r²SCAN relaxation of a strained layer in the DFT code, 4 runs (20 atoms): 45 to 80 s each on 16 vCPUs (Intel Xeon).", "r²SCAN bands and permittivity of a strained layer in the DFT code, 2 runs (20 atoms): 61 to 110 s each on 16 vCPUs (AMD EPYC, Intel Xeon).", "r²SCAN, HSE06, dielectric-dependent hybrid and spin–orbit levels of a strained layer in the DFT code, 2 runs (20 atoms): 133 to 237 s each on 16 vCPUs (AMD EPYC, Intel Xeon).", "r²SCAN relaxation of the superlattice (120 atoms): 277 s on 16 vCPUs (Intel Xeon)."]}